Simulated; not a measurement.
{"material": "amorphous Ge₁₉Se₇₂S₉", "nominal_atomic_percent": {"Ge": 19.0, "S": 9.0, "Se": 72.0}, "how_its_cells_were_made": "A learned potential (a NEP) cooled 6 melts of about 100 atoms (starting temperature 1200 K) at 0.7 K/ps, under 0.3 GPa, and another, PET-MAD, annealed them. VASP, in r²SCAN+rVV10 without spin, then relaxed each glass's atoms and volume at 0 K. The melts were cooled under a load, which was chosen to bring six trial glasses near their measured densities. So fast a quench leaves more disorder than a real glass has, and the composition may really crystallise or unmix.", "cell": "Number 3 of 6. One cell's values scatter about the glass's.", "atoms_in_the_cell": {"Ge": 19, "S": 9, "Se": 72}, "structure": {"method": "A learned potential's quench, last relaxed in r²SCAN+rVV10 by our DFT code.", "cubic_cell_side_angstrom": 14.504, "positions_angstrom": {"Ge": [[0.77, 13.61, 8.81], [9.53, 3.47, 7.91], [6.42, 6.26, 13.39], [5.34, 3.26, 12.08], [13.09, 5.09, 10.87], [12.59, 9.4, 4.24], [0.43, 7.75, 11.93], [1.52, 8.86, 0.44], [13.36, 6.62, 5.15], [6.3, 7.44, 2.17], [14.03, 12.05, 6.01], [3.84, 10.09, 1.96], [9.0, 0.63, 7.29], [6.34, 2.58, 8.62], [3.76, 4.59, 6.88], [6.06, 7.48, 5.86], [10.73, 12.59, 13.72], [13.6, 10.75, 13.08], [2.48, 1.87, 13.8]], "S": [[0.5, 9.95, 11.55], [1.62, 7.03, 13.69], [2.44, 8.37, 2.42], [9.7, 1.64, 9.21], [1.4, 12.97, 6.76], [6.84, 9.47, 9.86], [7.44, 4.29, 7.72], [5.0, 6.61, 0.55], [3.44, 2.15, 11.81]], "Se": [[11.66, 3.48, 13.84], [13.07, 1.64, 7.67], [3.84, 11.73, 8.86], [5.5, 12.19, 12.67], [7.08, 2.29, 10.83], [2.85, 14.13, 14.48], [3.37, 9.53, 9.44], [3.27, 12.15, 3.01], [0.21, 10.44, 4.42], [7.66, 10.63, 5.39], [12.04, 8.27, 6.27], [6.62, 0.58, 7.33], [10.81, 10.96, 3.84], [9.96, 12.99, 6.9], [12.6, 13.39, 0.44], [8.78, 12.66, 10.88], [11.29, 10.61, 12.53], [8.64, 6.95, 2.23], [6.52, 13.18, 10.81], [11.62, 3.34, 11.47], [4.65, 6.67, 7.6], [6.8, 13.29, 3.73], [9.71, 10.22, 1.86], [12.74, 13.77, 4.91], [13.77, 9.6, 0.63], [11.37, 2.09, 2.68], [12.99, 7.46, 2.93], [6.19, 9.81, 2.12], [8.29, 11.52, 7.56], [0.16, 1.79, 13.25], [0.92, 4.58, 11.0], [8.7, 5.65, 4.18], [5.08, 6.49, 3.96], [9.03, 12.21, 0.84], [7.98, 4.52, 13.77], [13.9, 3.79, 14.31], [1.38, 6.69, 10.03], [4.01, 3.05, 8.7], [7.71, 7.5, 9.59], [13.06, 10.91, 7.87], [4.97, 5.58, 11.64], [1.35, 2.55, 2.5], [1.11, 6.86, 5.96], [12.72, 3.92, 2.98], [1.37, 4.7, 6.91], [9.91, 14.25, 12.23], [4.6, 3.45, 4.98], [13.89, 1.2, 5.52], [10.46, 5.57, 8.5], [4.72, 12.81, 4.72], [5.01, 9.18, 11.1], [2.62, 0.86, 3.51], [6.27, 2.98, 14.25], [12.63, 4.4, 5.36], [3.04, 10.53, 14.26], [0.53, 1.46, 8.98], [7.66, 8.27, 13.11], [3.2, 1.63, 5.65], [9.26, 2.97, 1.95], [2.61, 13.13, 10.27], [9.15, 7.46, 11.51], [10.06, 2.31, 5.91], [12.78, 5.38, 8.51], [2.89, 3.5, 0.97], [7.48, 2.55, 3.42], [13.11, 12.77, 9.31], [5.19, 13.92, 14.28], [12.67, 7.04, 12.14], [6.43, 0.71, 2.39], [8.44, 7.18, 5.91], [14.19, 13.04, 13.25], [5.57, 9.82, 6.01]]}}, "density": {"method": "The volume that VASP's r²SCAN+rVV10 gave after the learned potential's quench.", "known_error": "It was about 4% under the measured density in 32 chalcogenide glasses and films.", "g_per_cm3": 4.0}, "thermal_conductivity": {"method": "Calculated by the harmonic theory of Allen and Feldman, in r²SCAN+rVV10 without spin, by our plane-wave PAW DFT code. That relaxed the cell's atoms again at its volume, to 0.003 eV/Å, and found its force constants by perturbation theory, at 300 eV and Γ. They were interpolated to 4×4×4 wavevectors, with the long-ranged forces of the Born charges. A mode's diffusivity sums its couplings to the others by the heat flux, and we gave that sum's delta function a Gaussian's standard deviation of 0.4 meV, which is four spacings of the lower half of the modes. The modes have Bose–Einstein statistics, and the structure is frozen at every temperature. Anharmonicity, the long free paths of sound waves, any electrons' heat and a film's interfaces are left out.", "known_error": "It usually reads low, and it failed its check on changes. For about 35 chalcogenide glasses and films at room temperature, it gave a median of about 0.75 of the measured value, and 0.6 to 1.15 for eight in ten. Most bulk selenides read about 0.7, as did Ge₂Sb₂Te₅, the best-measured film, while one laboratory's films and two Te-rich glasses mostly read high. It followed the changes among bulk Ge–Ga–Se glasses, but among like tellurides it did worse than assuming none. Other temperatures are unchecked, and many such glasses soften or crystallise below 600 K.", "at_300_k_w_per_m_k": 0.129, "along_x_y_and_z_at_300_k_w_per_m_k": [0.128, 0.143, 0.115], "by_temperature_w_per_m_k": {"100 K": 0.117, "150 K": 0.124, "200 K": 0.126, "250 K": 0.128, "300 K": 0.129, "400 K": 0.13, "500 K": 0.13, "600 K": 0.13}}, "dielectric_response": {"method": "Perturbation theory in r²SCAN+rVV10 by our DFT code, on one shifted k-point, with the ions' part from the harmonic modes at Γ. One soft mode can dominate that part in a cell.", "known_error": "These weren't checked against measurements, and defect levels in a quenched cell's gap can inflate them. In 99 chalcogenide cells the electronic constant was a median 6% above that of a method in VASP, and the static one 9%.", "electronic_dielectric_constant": 6.25, "static_dielectric_constant": 7.71, "mean_born_charges_e": {"Ge": 2.44, "S": -1.32, "Se": -0.48}}, "run_times": ["r²SCAN+rVV10 relaxation, perturbation theory with a field and Allen–Feldman sums in our DFT code (100 atoms): 1,206 s on 16 vCPUs (AMD EPYC)."]}